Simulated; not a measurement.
{"formula": "Ti8MoSb2", "space_group": "Immm", "property": "relaxed structure and formation energy", "method": {"name": "r²SCAN", "program": "dft", "known_error": "On alloys and other crystals with few anions or none in our tests, it missed measured formation enthalpies by 0.05 eV per atom and volumes by 1.5% on average. Its competing phases and elements may have used any of our builds. Put on one zero, their energies agreed within 0.13 meV per atom in nine of ten, but about one magnetic run in fifty ended in another state."}, "notes": ["A learned potential took the relaxation's first steps, and DFT finished it. No distortion of lower symmetry was looked for, except any that an order of spins or orbitals brings, so the crystal may be unstable against one.", "The values with spin–orbit coupling rest on a further run, with no atom moved and the spins started along c. All the others leave it out.", "The hull is built from a list of measured and predicted phases of these elements, in the same method. Most of those were relaxed by a learned potential and then loosely by DFT, which in a few left the potential's cell as it was.", "In our tests the cohesive energies of 22 transition metals missed by 0.4 eV per atom on average, and a compound carries its elements' errors in proportion.", "The states at the Fermi level are averaged over about 0.1 eV.", "A label such as Ti1 counts that element's sites, in the structure's order.", "The formation energy is relative to ω-Ti (lower in r²SCAN than its usual form), bcc Mo and rhombohedral Sb.", "Our list of phases has no other structure of this formula, so none was compared."], "caution": "Some of these results are doubtful; see the notes after them.", "values": {"formation_energy_eV_per_atom": -0.27, "energy_above_hull_meV_per_atom": 77, "cohesive_energy_eV_per_atom": 4.65, "band_gap_eV": 0.0, "states_at_fermi_level_per_eV_per_atom": 0.63, "unenhanced_sommerfeld_coefficient_mJ_per_K2_per_mol_of_atoms": 1.49, "density_g_per_cm3": 6.1, "volume_Å3_per_atom": 17.89, "magnetic_order": "antiferromagnetic", "kind_of_order_is_decided_in_this_method": true, "net_moment_μB_per_formula_unit": 0.0, "formation_energy_with_spin_orbit_eV_per_atom": -0.268, "band_gap_with_spin_orbit_eV": 0.0, "states_at_fermi_level_with_spin_orbit_per_eV_per_atom": 0.63, "dimensions_of_bonding": 3, "is_polar": false, "nearest_neighbours_Å": {"Ti–Mo": 2.47, "Ti–Ti": 2.78, "Ti–Sb": 2.85}, "neighbours": {"Ti1": "8 Ti at 2.78 to 3.14 Å, 2 Mo at 2.82 Å and 2 Sb at 2.92 Å", "Ti2": "8 Ti (2 at 2.78, 4 at 2.88 and 2 at 2.97 Å), 4 Sb (2 at 3.05 and 2 at 3.13 Å) and 2 Mo at 3.28 Å", "Ti3": "1 Mo at 2.47 Å, 3 Sb (2 at 2.85 and 1 at 2.88 Å) and 7 Ti at 2.88 to 3.23 Å", "Mo": "12 Ti (4 at 2.47, 4 at 2.82 and 4 at 3.28 Å) [distorted cuboctahedron]", "Sb": "12 Ti at 2.85 to 3.13 Å [anticuboctahedron]"}, "lowest_mixture_of_other_formulas": [{"formula": "Ti3Sb", "space_group": "Pm-3n", "share_of_atoms": 0.727, "formation_energy_eV_per_atom": -0.444, "structure_is_from": "the Materials Project"}, {"formula": "Ti2Mo", "space_group": "C2/m", "share_of_atoms": 0.273, "formation_energy_eV_per_atom": -0.087, "structure_is_by_analogy": true}], "energy_above_that_mixture_meV_per_atom": 77}, "structure": {"cell": {"a": 4.682, "b": 6.253, "c": 13.443}, "sites": [["Ti", "4g", 0, 0.251, 0], ["Ti", "4i", 0, 0, 0.1707], ["Ti", "8l", 0, 0.2414, 0.3608], ["Mo", "2b", 0, 0.5, 0.5], ["Sb", "4j", 0.5, 0, 0.3166]], "relaxed_in": "r²SCAN", "before_relaxation": {"source": "a calculated one from the Alexandria database", "space_group": "Immm", "cell": {"a": 4.678, "b": 6.263, "c": 13.52}, "sites": [["Ti", "4g", 0, 0.25, 0], ["Ti", "4i", 0, 0, 0.1704], ["Ti", "8l", 0, 0.2418, 0.3597], ["Mo", "2b", 0, 0.5, 0.5], ["Sb", "4j", 0.5, 0, 0.3162]]}}, "notes_on_the_results": {"notes": ["Only some starts reach its moments, and DFT often gives such a metal moments that the real one lacks, so this one's may not be real."]}, "run_times": {"relaxation_and_ground_state": ["The learned potential PET-MAD, first guess at the structure, which DFT may not use (11 atoms): 9 s on 4 vCPUs (Intel Xeon).", "r²SCAN single point, 11 runs (11 atoms): from 10 s (160 k-points, light settings) to 33 s (160 k-points, spin-polarised, light settings) on 4 vCPUs, summing to 3.6 min.", "r²SCAN single point, 9 runs (spin-polarised): from 18 s (22 atoms, 80 k-points, light settings) to 72 s (22 atoms, 120 k-points, light settings) on 16 vCPUs (AMD EPYC), summing to 4.9 min.", "r²SCAN relaxation, 3 runs (11 atoms, 192 k-points): from 12 s (6 steps) to 37 s (spin-polarised, 5 steps) on 16 vCPUs (AMD EPYC), summing to 66 s.", "r²SCAN single point with band energies (11 atoms, 480 k-points, bands at 220 k-points, spin-polarised): 57 s on 16 vCPUs (AMD EPYC).", "r²SCAN single point with density of states (11 atoms, 135 k-points, 1,080-point k-mesh for the density of states, spin-polarised): 29 s on 16 vCPUs (AMD EPYC).", "r²SCAN+SOC single point with density of states (11 atoms, 135 k-points, 1,080-point k-mesh for the density of states): 96 s on 16 vCPUs (AMD EPYC).", "Together these used 2.7 vCPU-hours."]}}